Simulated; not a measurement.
{"formula": "Y3Pd7As4", "space_group": "C2/m", "property": "plasma frequency and Fermi velocity", "method": {"name": "r²SCAN", "program": "The DFT code and BoltzTraP2 26.3.1", "known_error": "In our tests on 28 metals, its plasma frequencies missed the measured ones by 13% in the median and were mostly too high, most of all in the magnets Fe and FeSn, at 1.7 and 2.6 times the measured."}, "notes": ["BoltzTraP2 interpolated the bands from 1789 irreducible k-points. The sums over the Fermi surface are at 300 K, without spin–orbit coupling. The plasma frequency is Drude's, unscreened. All electrons are taken to have one mean free path λ, which isn't calculated. Correlations that make electrons heavier are left out."], "values": {"plasma_frequency_eV": 2.57, "rms_fermi_velocity_1e5_m_per_s": 2.96, "resistivity_times_mean_free_path_1e-16_ohm_m2": 24.7, "lowest_plasma_frequency_eV": 2.11, "highest_plasma_frequency_eV": 2.96, "resistivity_times_mean_free_path_along_best_axis_1e-16_ohm_m2": 20.0, "resistivity_times_mean_free_path_along_worst_axis_1e-16_ohm_m2": 37.7}, "structure": {"cell": {"a": 15.623, "b": 4.11, "c": 9.574, "beta": 125.91}, "sites": [["Y", "2a", 0, 0, 0], ["Y", "4i", 0.3204, 0, 0.3263], ["Pd", "2c", 0, 0, 0.5], ["Pd", "4i", 0.1662, 0, 0.4274], ["Pd", "4i", 0.3057, 0, 0.9753], ["Pd", "4i", 0.4875, 0, 0.7047], ["As", "4i", 0.1056, 0, 0.8214], ["As", "4i", 0.3417, 0, 0.7494]], "relaxed_in": "r²SCAN", "starting_structure": "a calculated one from the Alexandria database"}, "ground_state": {"method": "r²SCAN", "program": "dft", "energy_above_hull_meV_per_atom": 0, "magnetic_order": "none"}, "notes_on_the_results": {"notes": ["The plasma frequency is 2.96 eV along b, 2.57 along [10−1] and 2.11 at 21° from the normal to the ab plane, with a root mean square of 2.57. On their own k-mesh, these sums have 0.51 states per eV and atom at the Fermi level.", "The resistivity times λ is 20.0 × 10⁻¹⁶ Ω m² along b, 22.3 at 18° from c and 37.7 at 18° from the normal to the bc plane, with a harmonic mean of 24.7."]}, "run_times": {"this_property": ["r²SCAN single point with band energies, 8 runs (14 atoms, 200 k-points): from 15 s (bands at 85 k-points) to 45 s (bands at 894 k-points) on 16 vCPUs (AMD EPYC), summing to 4.7 min.", "BoltzTraP2, band interpolation and Boltzmann transport, 4 runs (14 atoms, 6 bands): from 2 s (85 irreducible k-points) to 14 s (1,789 irreducible k-points) on 4 vCPUs (AMD EPYC), summing to 24 s.", "Together these used 76 vCPU-minutes."]}}